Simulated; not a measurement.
{"formula": "Mg2In8Al", "space_group": "P4/mmm", "property": "relaxed structure and formation energy", "method": {"name": "r²SCAN", "program": "dft", "known_error": "On alloys and other crystals with few anions or none in our tests, it missed measured formation enthalpies by 0.05 eV per atom and volumes by 1.5% on average. Its competing phases and elements may have used any of our builds. Put on one zero, their energies agreed within 0.13 meV per atom in nine of ten, but about one magnetic run in fifty ended in another state."}, "notes": ["The hull is built from a list of measured and predicted phases of these elements, in the same method. Most of those were relaxed by a learned potential and then loosely by DFT, which in a few left the potential's cell as it was.", "The states at the Fermi level are averaged over about 0.1 eV.", "A label such as In1 counts that element's sites, in the structure's order.", "The formation energy is relative to hcp Mg, tetragonal In and fcc Al.", "Our list of phases has no other structure of this formula, so none was compared."], "values": {"formation_energy_eV_per_atom": -0.015, "energy_above_hull_meV_per_atom": 52, "cohesive_energy_eV_per_atom": 2.4, "band_gap_eV": 0.0, "states_at_fermi_level_per_eV_per_atom": 0.4, "unenhanced_sommerfeld_coefficient_mJ_per_K2_per_mol_of_atoms": 0.94, "density_g_per_cm3": 6.12, "volume_Å3_per_atom": 24.52, "magnetic_order": "none", "dimensions_of_bonding": 3, "is_polar": false, "nearest_neighbours_Å": {"In–Al": 2.93, "Mg–In": 3.21, "In–In": 3.22}, "neighbours": {"Mg": "12 In (4 at 3.21, 4 at 3.23 and 4 at 3.29 Å) [cuboctahedron]", "In1": "4 Mg at 3.21 Å and 8 In (4 at 3.23 and 4 at 3.29 Å) [cuboctahedron]", "In2": "8 In (4 at 3.22 and 4 at 3.29 Å) and 4 Mg at 3.23 Å [cuboctahedron]", "In3": "2 Al at 2.93 Å (103° apart), 7 In (2 at 3.22, 4 at 3.23 and 1 at 3.66 Å) and 2 Mg at 3.29 Å", "Al": "8 In at 2.93 Å [cube]"}, "lowest_mixture_of_other_formulas": [{"formula": "Mg2In5", "space_group": "P4/mbm", "share_of_atoms": 0.636, "formation_energy_eV_per_atom": -0.096, "structure_is_by_analogy": true}, {"formula": "In", "space_group": "Cmce", "share_of_atoms": 0.273, "formation_energy_eV_per_atom": -0.019, "lies_below_the_elements_reference": true, "structure_is_by_analogy": true}, {"formula": "Al", "share_of_atoms": 0.091}], "energy_above_that_mixture_meV_per_atom": 52}, "structure": {"cell": {"a": 4.568, "c": 12.922}, "sites": [["Mg", "2g", 0, 0, 0.3252], ["In", "2e", 0, 0.5, 0.5], ["In", "2h", 0.5, 0.5, 0.3172], ["In", "4i", 0, 0.5, 0.1416], ["Al", "1a", 0, 0, 0]], "relaxed_in": "r²SCAN", "before_relaxation": {"source": "a calculated one from the Alexandria database", "space_group": "P4/mmm", "cell": {"a": 4.752, "c": 12.429}, "sites": [["Mg", "2g", 0, 0, 0.3237], ["In", "2e", 0, 0.5, 0.5], ["In", "2h", 0.5, 0.5, 0.318], ["In", "4i", 0, 0.5, 0.1415], ["Al", "1a", 0, 0, 0]]}}, "notes_on_the_results": {"notes": ["DFT reaches this structure both by itself and after a learned potential has taken the relaxation's first steps. No distortion of lower symmetry was looked for, except any that an order of spins or orbitals brings, so the crystal may be unstable against one.", "No moments survive from a start with parallel spins."]}, "run_times": {"relaxation_and_ground_state": ["The learned potential PET-MAD, first guess at the structure, which DFT may not use (11 atoms): 11 s on 4 vCPUs (AMD EPYC).", "r²SCAN single point, 5 runs (11 atoms): from 9 s (32 k-points, spin-polarised) to 14 s (128 k-points, spin-polarised, light settings) on 4 vCPUs (AMD EPYC), summing to 56 s.", "r²SCAN relaxation, 2 runs (11 atoms): 12 s (128 k-points, 7 steps) and 14 s (324 k-points, 6 steps) on 16 vCPUs (AMD EPYC).", "r²SCAN relaxation (11 atoms, 64 k-points, 7 steps): 15 s on 4 vCPUs (AMD EPYC).", "r²SCAN single point with band energies (11 atoms, 243 k-points, bands at 103 k-points): 8 s on 16 vCPUs (AMD EPYC).", "Together these used 15 vCPU-minutes."]}}